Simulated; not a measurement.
{"formula": "TlVCl4", "space_group": "I4_1/amd", "property": "band gap", "method": {"name": "HSE06, without phonons or spin–orbit coupling, but for the values that name the coupling", "program": "dft", "known_error": "In our tests on 44 magnetic insulators of 3d metals, HSE06 missed the measured gap, mostly an edge of absorption, by 0.7 eV on average, and was usually too wide."}, "notes": ["Excitations within a partly filled d shell can absorb light far below this gap.", "That is with the moments along c, and is only an estimate, since a magnet's band edges may be other states in the two methods.", "Coordinates of k are in the reciprocal axes of the conventional cell.", "The remaining notes are on the crystal's structure and ground state.", "r²SCAN+U+rVV10 can choose the wrong magnetic order, or give one to a crystal that really has none."], "caution": "The crystal's structure or ground state is in some doubt; see the notes after the results.", "structure": {"origin_choice": 2, "cell": {"a": 9.773, "c": 8.25}, "sites": [["Tl", "4a", 0, 0.75, 0.125], ["V", "4b", 0, 0.25, 0.375], ["Cl", "16h", 0, 0.0687, 0.2096]], "relaxed_in": "r²SCAN+U+rVV10 (U = 1 eV on V)", "starting_structure": "a calculated one from the Alexandria database"}, "values": {"band_gap_eV": 3.23, "gap_type": "indirect", "valence_top_at": "Γ", "conduction_bottom_at": "zone-boundary point k = (1, 0, 0)", "least_direct_gap_eV": 3.29, "least_direct_gap_at": "Γ", "band_gap_with_spin_orbit_eV": 3.16, "sizes_of_the_largest_moments_within_atomic_spheres_μB": {"V": 1.66}}, "ground_state": {"method": "r²SCAN+U+rVV10", "program": "dft", "energy_above_hull_meV_per_atom": 122, "band_gap_eV": 2.08, "band_gap_with_spin_orbit_eV": 2.0, "magnetic_order": "antiferromagnetic", "kind_of_order_is_decided_in_this_method": false}, "notes_on_the_results": {"notes": ["The gap with spin–orbit coupling is HSE06's, less the 0.07 eV that the coupling takes from the gap in r²SCAN+U+rVV10 on this structure.", "The remaining notes are on the crystal's structure and ground state.", "The magnetic order is undecided, since the lowest states are too close to rank with confidence.", "The gap depends on the order: in r²SCAN+U+rVV10 and on the same k-points, another state, with a net moment of 2.0 μB per formula unit, has a gap that is 0.25 eV narrower."]}, "run_times": {"this_property": ["HSE06 single point with band energies (12 atoms, 3×3×3 k-mesh, bands at 5 k-points, spin-polarised): 83 s on 16 vCPUs (Intel Xeon)."]}}